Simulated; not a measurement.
{"material": "amorphous Al₅₄Ca₃₀Si₁₆ oxynitride with 38% N", "nominal_atomic_percent": {"Al": 24.53, "Ca": 13.63, "N": 20.74, "O": 33.84, "Si": 7.27}, "how_its_cells_were_made": "The learned potential PET-MAD-S 1.6 cooled 6 melts of about 99 atoms (starting temperature 3500 to 3900 K) at 77 to 85 K/ps, with its pressure corrected to DFT's, to 45% of their starting temperature, and then to 300 K in a few ps. VASP, in r²SCAN+rVV10 without spin, then relaxed each glass's atoms and volume at 0 K. Springs kept the hot anions from pairing. So fast a quench leaves more disorder than a real glass has, and the composition may really crystallise or unmix.", "cell": "Number 6 of 6. One cell's values scatter about the glass's.", "atoms_in_the_cell": {"Al": 24, "Ca": 13, "N": 20, "O": 33, "Si": 7}, "structure": {"method": "A learned potential's quench, last relaxed in r²SCAN+rVV10 by our DFT code.", "cubic_cell_side_angstrom": 10.822, "positions_angstrom": {"Al": [[9.43, 1.89, 10.35], [7.67, 0.39, 6.46], [10.4, 7.45, 2.47], [10.36, 4.24, 3.41], [6.55, 8.31, 9.97], [7.18, 0.42, 9.92], [5.42, 9.59, 1.19], [6.09, 2.45, 7.99], [7.18, 4.25, 2.73], [9.55, 0.76, 4.87], [0.92, 1.78, 1.76], [5.32, 6.48, 1.43], [2.64, 10.25, 7.01], [5.17, 10.75, 8.43], [1.11, 0.35, 9.87], [10.34, 5.92, 5.42], [4.01, 6.31, 4.47], [2.87, 2.11, 8.38], [2.07, 9.65, 1.66], [8.8, 8.61, 4.94], [1.77, 6.59, 3.51], [8.48, 2.08, 2.01], [2.07, 7.29, 6.65], [1.97, 1.02, 4.23]], "Ca": [[2.03, 7.01, 10.57], [1.61, 3.93, 5.58], [4.57, 5.25, 9.24], [1.06, 9.35, 4.68], [7.99, 3.8, 5.69], [4.67, 1.84, 5.49], [5.5, 2.84, 0.77], [10.14, 8.89, 7.86], [7.26, 6.86, 7.03], [0.44, 4.92, 8.56], [9.76, 10.21, 1.67], [4.58, 9.35, 4.25], [10.74, 1.74, 7.34]], "N": [[3.36, 3.24, 1.5], [6.99, 0.68, 8.13], [2.99, 10.75, 5.26], [3.06, 6.83, 8.14], [10.17, 4.13, 5.24], [10.81, 6.1, 3.55], [4.52, 1.54, 7.92], [4.26, 9.43, 7.56], [8.63, 0.69, 3.27], [9.05, 10.06, 5.98], [5.82, 10.08, 10.2], [0.94, 3.28, 2.76], [2.86, 5.12, 3.71], [1.9, 0.53, 8.29], [7.77, 1.57, 0.29], [6.65, 2.45, 2.94], [2.67, 7.54, 4.87], [5.79, 7.29, 8.7], [5.15, 7.02, 3.18], [1.34, 0.2, 2.64]], "O": [[6.08, 10.52, 2.56], [3.54, 3.2, 9.71], [5.44, 6.3, 5.61], [7.14, 8.06, 4.77], [2.97, 2.53, 4.18], [9.42, 3.34, 9.33], [8.32, 8.24, 9.56], [0.43, 1.07, 5.14], [6.23, 7.97, 0.86], [10.09, 1.67, 1.17], [1.52, 1.93, 0.01], [1.34, 8.91, 6.91], [9.56, 7.57, 0.96], [8.72, 1.77, 6.1], [6.04, 3.3, 6.51], [1.54, 4.7, 10.54], [4.03, 6.32, 0.28], [1.24, 9.77, 0.1], [8.36, 5.05, 7.67], [6.24, 4.93, 1.43], [7.38, 5.45, 4.02], [10.18, 0.57, 9.46], [8.45, 5.64, 10.22], [10.63, 7.03, 9.4], [9.79, 8.75, 3.47], [6.45, 0.42, 5.04], [8.89, 3.81, 2.41], [0.9, 6.0, 6.54], [1.36, 7.95, 2.21], [1.68, 3.22, 7.64], [6.68, 3.69, 9.26], [9.38, 7.3, 6.0], [3.78, 9.43, 1.72]], "Si": [[4.35, 7.88, 8.13], [6.37, 6.72, 4.26], [2.45, 3.41, 0.1], [2.61, 3.63, 2.93], [8.16, 4.42, 9.13], [9.27, 7.07, 10.26], [6.91, 0.82, 3.47]]}}, "density": {"method": "The volume that VASP's r²SCAN+rVV10 gave after the learned potential's quench.", "known_error": "It was 4% from the measured density (root mean square) in 45 oxide glasses and dense films.", "g_per_cm3": 2.85}, "thermal_conductivity": {"method": "Calculated by the harmonic theory of Allen and Feldman, in r²SCAN+rVV10 without spin, by our plane-wave PAW DFT code. That relaxed the cell's atoms again at its volume, to 0.003 eV/Å, and found its force constants by perturbation theory, at 500 eV and Γ. They were interpolated to 4×4×4 wavevectors, with the long-ranged forces of the Born charges. A mode's diffusivity sums its couplings to the others by the heat flux, and we gave that sum's delta function a Gaussian's standard deviation of 1.4 meV, which is four spacings of the lower half of the modes. The modes have Bose–Einstein statistics, and the structure is frozen at every temperature. Anharmonicity, the long free paths of sound waves, any electrons' heat and a film's interfaces are left out.", "known_error": "It usually reads low, and it failed its check on films. For about 55 bulk oxide glasses at room temperature, it gave a median 0.8 of the measured value, and 0.65 to 1.1 for eight in ten. About a quarter of those were measured as diffusivities, which we multiplied by our own heat capacities. For 19 oxide and nitride films the median was 0.8 too, but that range was 0.5 to 1.6, and it predicted the changes between one laboratory's films no better than assuming none. In–Zn and In–Ga–Zn oxides read 0.45 to 0.75, and no oxide of Hf or Zr could be checked. Other temperatures are nearly unchecked, and the cold values can be much lower still, as Si₃N₄'s was at 100 K.", "at_300_k_w_per_m_k": 1.06, "along_x_y_and_z_at_300_k_w_per_m_k": [1.12, 1.05, 0.999], "by_temperature_w_per_m_k": {"100 K": 0.48, "150 K": 0.705, "200 K": 0.864, "250 K": 0.976, "300 K": 1.06, "400 K": 1.16, "500 K": 1.22, "600 K": 1.26}}, "dielectric_response": {"method": "Perturbation theory in r²SCAN+rVV10 by our DFT code, on a shifted 2×2×2 mesh, with the ions' part from the harmonic modes at Γ. One soft mode can dominate that part in a cell.", "known_error": "These weren't themselves checked against measurements. In 356 oxide cells both constants were a median 2% above those of a method in VASP, whose static constant erred by about 25% against measured oxides. That one was 1.6 to 1.8 times too high for five of nine films with much La or Zr, and only 0.4 to 0.6 of the four highest measured constants, those of Nb₂O₅, SrTa₂O₆, LaLuO₃ and a bismuth borate.", "electronic_dielectric_constant": 3.29, "static_dielectric_constant": 9.7, "mean_born_charges_e": {"Al": 2.46, "Ca": 2.36, "N": -2.25, "O": -1.99, "Si": 2.95}}, "run_times": ["r²SCAN+rVV10 relaxation, perturbation theory with a field and Allen–Feldman sums in our DFT code (97 atoms): 333 s on 16 vCPUs (AMD EPYC)."]}